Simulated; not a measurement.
{"formula": "FeRuPt6", "space_group": "C2/m", "property": "electric field gradients and quadrupole couplings", "method": {"name": "r²SCAN", "program": "dft", "known_error": "These runs use the DFT code's usual PAW data, as the ground state did."}, "notes": ["The gradients are for atoms at rest. Vzz is the tensor's principal value of largest size. A coupling is the size of eQVzz/h, for the isotope's tabulated quadrupole moment Q (Stone, IAEA, INDC(NDS)-0833, 2021). A site's number counts its element's sites in the structure's order.", "Spin–orbit coupling is left out, which can move the gradients at and beside Pt. In our tests it moved some heavy elements' by next to nothing, and Bi's in Bi₂Se₃ by over half.", "The gradients are those of the magnetic state, whose order, uneven filling of the orbitals or slight distortion can give a site a gradient or an asymmetry that the structure's symmetry forbids. Where it makes a site's atoms differ, the largest is given. An NQR line leaves out the hyperfine field of that order, which would split it.", "The remaining notes are on the crystal's structure and ground state.", "r²SCAN puts the magnetic metals Cr, Fe and Co too low in energy beside many of their compounds, so one that has been made can seem unstable, most of all where that element is among its competing phases.", "The magnetic orders were compared without spin–orbit coupling, which is strong on Ru, and can change which is lowest.", "r²SCAN can give a metal moments that are too large, or that the real one lacks, and can choose the wrong order."], "caution": "Some of these results are doubtful; see the notes after them.", "structure": {"cell": {"a": 8.76, "b": 3.895, "c": 7.747, "beta": 116.26}, "sites": [["Fe", "2a", 0, 0, 0], ["Ru", "2c", 0, 0, 0.5], ["Pt", "4i", 0.2486, 0, 0.3734], ["Pt", "4i", 0.2467, 0, 0.8742], ["Pt", "4i", 0.4998, 0, 0.7546]], "relaxed_in": "r²SCAN", "starting_structure": "a calculated one from the Alexandria database"}, "values": {"sites": {"Fe": {"Vzz_1e21_V_per_m2": -1.14, "asymmetry": 0.38}, "Ru": {"Vzz_1e21_V_per_m2": 3.08, "asymmetry": 0.66, "isotope": "101Ru", "quadrupole_coupling_size_MHz": 34.3, "highest_NQR_line_MHz": 9.6}, "Pt1": {"Vzz_1e21_V_per_m2": 3.24, "asymmetry": 0.44, "Vzz_axis": "along its bonds to Pt and Ru"}, "Pt2": {"Vzz_1e21_V_per_m2": 2.62, "asymmetry": 0.34, "Vzz_axis": "along its bonds to Pt and Ru"}, "Pt3": {"Vzz_1e21_V_per_m2": -6.44, "asymmetry": 0.24, "Vzz_axis": "at 88° to its shortest bond (to Fe)"}}}, "ground_state": {"method": "r²SCAN", "program": "dft", "energy_above_hull_meV_per_atom": 63, "magnetic_order": "antiferromagnetic"}, "notes_on_the_results": {"notes": ["By Löwdin's projections in the DFT code, Pt1's d orbitals hold 8.92 electrons, and dxy + dx²−y² − (dxz + dyz)/2 − dz² is +0.05, with z along the axis of Vzz; Pt2's d orbitals hold 8.97 electrons, and dxy + dx²−y² − (dxz + dyz)/2 − dz² is +0.06, with z along the axis of Vzz; Pt3's d orbitals hold 8.99 electrons, and dxy + dx²−y² − (dxz + dyz)/2 − dz² is 0.00, with z along the axis of Vzz. These counts move charge from anions to cations, so they compare only between sites with like neighbours, and to about 0.03 electron. A positive imbalance makes Vzz more positive, but uneven p orbitals, which aren't counted, often outweigh it.", "The gradient at Pt1, Pt2 and Pt3 is what is left of large parts that cancel.", "At Fe and Ru, a coarser mesh of k-points may change the gradient by up to a quarter, or by 0.04 × 10²¹ V/m² where it is small.", "We haven't compared a gradient at Pt1, Pt2 and Pt3 with measurement, so the known error doesn't cover it."]}, "run_times": {"this_property": ["r²SCAN single point with electric field gradients (16 atoms, 840 k-points, spin-polarised): 2.6 min on 60 vCPUs (Intel Xeon).", "r²SCAN single point with electric field gradients on a coarser k-mesh as a check (16 atoms, 462 k-points, spin-polarised): 2.0 min on 16 vCPUs (Intel Xeon).", "r²SCAN single point (16 atoms, 480 k-points, spin-polarised): 2.4 min on 16 vCPUs (AMD EPYC).", "Together these used 3.8 vCPU-hours."]}}